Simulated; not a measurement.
{"formula": "In2Al", "space_group": "I4/mcm", "property": "relaxed structure and formation energy", "method": {"name": "r²SCAN", "program": "dft", "known_error": "On alloys and other crystals with few anions or none in our tests, it missed measured formation enthalpies by 0.05 eV per atom and volumes by 1.5% on average. Its competing phases and elements may have used any of our builds. Put on one zero, their energies agreed within 0.13 meV per atom in nine of ten, but about one magnetic run in fifty ended in another state."}, "notes": ["A learned potential took the relaxation's first steps, and DFT finished it. No distortion of lower symmetry was looked for, except any that an order of spins or orbitals brings, so the crystal may be unstable against one.", "The hull is built from a list of measured and predicted phases of these elements, in the same method. Most of those were relaxed by a learned potential and then loosely by DFT, which in a few left the potential's cell as it was.", "The states at the Fermi level are averaged over about 0.1 eV.", "Our list of phases has no other structure of this formula, so none was compared."], "values": {"formation_energy_eV_per_atom": 0.083, "energy_above_hull_meV_per_atom": 96, "cohesive_energy_eV_per_atom": 2.71, "band_gap_eV": 0.0, "states_at_fermi_level_per_eV_per_atom": 0.41, "unenhanced_sommerfeld_coefficient_mJ_per_K2_per_mol_of_atoms": 0.97, "density_g_per_cm3": 6.08, "volume_Å3_per_atom": 23.35, "magnetic_order": "none", "dimensions_of_bonding": 3, "is_polar": false, "nearest_neighbours_Å": {"Al–Al": 2.79, "In–Al": 3.02}, "neighbours": {"In": "4 Al at 3.02 Å and 7 In (1 at 3.10, 2 at 3.38 and 4 at 3.55 Å)", "Al": "2 Al at 2.79 Å and 8 In at 3.02 Å"}, "lowest_mixture_of_other_formulas": [{"formula": "In", "space_group": "Cmce", "share_of_atoms": 0.667, "formation_energy_eV_per_atom": -0.019, "lies_below_the_elements_reference": true, "structure_is_by_analogy": true}, {"formula": "Al", "share_of_atoms": 0.333}], "energy_above_that_mixture_meV_per_atom": 96}, "structure": {"cell": {"a": 7.082, "c": 5.586}, "sites": [["In", "8h", 0.155, 0.655, 0], ["Al", "4a", 0, 0, 0.25]], "relaxed_in": "r²SCAN", "before_relaxation": {"source": "a calculated one from the Alexandria database", "space_group": "I4/mcm", "cell": {"a": 7.169, "c": 5.621}, "sites": [["In", "8h", 0.1549, 0.6549, 0], ["Al", "4a", 0, 0, 0.25]]}}, "notes_on_the_results": {"notes": ["The formation energy is relative to tetragonal In and fcc Al.", "No moments survive from a start with parallel spins."]}, "run_times": {"relaxation_and_ground_state": ["The learned potential PET-MAD, first guess at the structure, which DFT may not use (6 atoms): 14 s on 4 vCPUs (Intel Xeon).", "r²SCAN single point, 4 runs (6 atoms): from 6 s (256 k-points, light settings) to 17 s (256 k-points, spin-polarised, light settings) on 4 vCPUs (Intel Xeon), summing to 43 s.", "r²SCAN relaxation (6 atoms, 7×7×7 k-mesh, 5 steps): 16 s on 4 vCPUs (Intel Xeon).", "r²SCAN relaxation (6 atoms, 9×9×9 k-mesh, 5 steps): 13 s on 16 vCPUs (Intel Xeon).", "r²SCAN single point with band energies (6 atoms, 7×7×7 k-mesh, bands at 150 k-points): 13 s on 4 vCPUs (Intel Xeon).", "Together these used 9.2 vCPU-minutes."]}}